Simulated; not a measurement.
{"material": "amorphous SiO₂/largely crystalline HfO₂ with an oxide layer of 75% Al and 25% Ac", "family": "dipole layers between amorphous silica and largely crystalline hafnia", "design": {"dopant": "Ac", "codopant": "Al", "share": 75}, "added_cations_1e14_per_cm2": {"Ac": 1.81, "Al": 5.44}, "method": "Learned potentials made this structure. NEP89 quenched the two films, and PET-MAD relaxed them, and then, with every mass set to 25 u, melted the middle of the stack at 5000 K, held it at 3200 K for 4.5 ps, cooled it to 1400 K in 9 ps and then to 100 K, and relaxed it. r²SCAN at 500 eV (PAW, Γ point, dipole correction) then relaxed it for up to 12 steps, towards 0.12 eV/Å. Atoms tagged 0 stayed where the potentials put them, and those tagged 2 moved as one body. The undoped stacks' and crystalline oxides' values were calculated beforehand in the DFT code, with the same PAW files. A threshold shift is the vacuum step of a blank, which is the same stack with a layer of HfO₂, less this stack's.", "check_against_measurements": "This method missed its check: for six elements, differences between mean shifts were 0.32 V off, where 0.25 was allowed and predicting no change gives 0.44. That supports a large change's direction, and not its size. The other quantities are unchecked. No measured shift was compared for Ac. Measured with Al alone, in other stacks: +40 mV for each 10¹⁴/cm² (Suarez-Segovia et al., IEEE Electron Device Letters), and +0.12 V for 0.56 nm of its oxide (Zheng et al., IEEE Transactions on Electron Devices, 2022).", "limits": "There is no silicon channel, gate metal or fixed charge, and the layer was put at the interface by hand. The potentials have no explicit long-range electrostatics. PET-MAD's energies favour large dipoles more than r²SCAN's do, so it probably exaggerates differences between layers. The slab's free faces can set its gap. The melt's height is fixed by an assumed volume for each oxide, which the added thickness mostly repeats.", "note": "This is one small glass. Its step scatters from glass to glass by 0.6 to 1.2 V, depending on the layer, so only the mean of many is a prediction. A state's shares are as the DFT code divides it among the atoms, and another division would give other shares.", "zero_of_the_shifts": "The blank only adds HfO₂ to HfO₂, which should shift nothing, yet its vacuum step lies 0.26 ± 0.05 V from that of the stack with no layer, for an unknown cause. So the zero of these shifts is unsure by about that much, and those from the blank were mostly more negative than the measured ones. This layer's mean shift is negative from the blank and positive from the stack with no layer, so the calculation doesn't show which way it moves a threshold.", "threshold_shift_of_all_cells_V": {"mean": -0.082, "standard_error": 0.082, "cells": 128, "mean_from_the_stack_with_no_layer": 0.183}, "r2SCAN": {"vacuum_step_hafnia_less_silica_eV": -1.451, "slab_gap_eV": 4.24, "highest_filled_state_shares": {"O": 0.95, "Si": 0.01, "Hf": 0.0, "Al": 0.03, "Ac": 0.01}, "lowest_empty_state_shares": {"O": 0.41, "Si": 0.0, "Hf": 0.59, "Al": 0.0, "Ac": 0.0}, "threshold_shift_V": 0.112, "largest_force_left_eV_per_angstrom": 0.035, "dopants": {"Ac": {"effective_coordination_number": 6.04, "oxygen_bond_angstrom": 2.561, "share_of_its_oxygens_on_Si": 0.36, "share_of_its_oxygens_on_Hf": 0.73}, "Al": {"effective_coordination_number": 4.24, "oxygen_bond_angstrom": 1.807, "share_of_its_oxygens_on_Si": 0.19, "share_of_its_oxygens_on_Hf": 0.76}}, "Si_O_Si_bridges": 42, "oxygens_on_one_Si": 12, "O_O_bonds": 0}, "structure_from_the_learned_potentials": {"cell_angstrom": [10.5, 10.5, 29.0], "elements": "O Si O O O O Si O O O Si O O O Si O O Si O Si O Si O O O Si O Si Si O Si Si O O O O Si O O O O O Si O O O O O Si Si Si Si O O O O O O O O Si O O Si Si Si O O Si O Si O Hf O O O Hf Hf Hf O O O Hf Hf O O O Hf Hf O O Hf O O O O Hf O O Hf Hf Hf O O O O O O Hf O Hf O O O O O Hf O Hf Hf O Hf O Hf O O O O O O Hf O Hf O O O O O Hf Hf O O O O O O Al O Al O Al O O Ac Al Al Al O O O O O Ac O", "tags": "10101111011001011011101010001011110111000010000100101010010000010110110022222221112212211212111112211222112221112121212121212121221122121211121111111111111111111111", "positions_angstrom": [[7.746, 9.28, 15.699], [9.276, 6.598, 8.875], [1.038, 10.203, 9.693], [2.996, 5.014, 5.158], [9.45, 2.53, 13.196], [9.147, 6.956, 15.176], [2.836, 4.865, 12.169], [9.117, 0.364, 10.228], [1.563, 6.036, 6.889], [8.704, 6.461, 10.402], [0.09, 0.506, 10.731], [9.256, 2.443, 7.443], [2.486, 1.594, 8.882], [6.957, 2.884, 14.179], [8.118, 1.306, 7.332], [7.394, 1.82, 11.556], [4.506, 4.865, 12.294], [5.619, 5.34, 8.429], [2.856, 0.287, 11.412], [2.578, 0.228, 9.788], [9.612, 5.768, 12.877], [3.418, 9.474, 7.412], [1.914, 1.046, 13.861], [8.483, 7.932, 8.357], [2.207, 8.94, 13.257], [4.455, 5.193, 5.861], [5.246, 6.572, 5.499], [1.819, 4.564, 6.226], [4.438, 7.438, 15.785], [4.248, 5.209, 7.519], [1.884, 10.406, 12.706], [0.719, 3.556, 10.333], [2.102, 4.268, 10.824], [9.821, 4.215, 10.864], [0.328, 7.123, 8.822], [5.989, 7.169, 11.747], [7.884, 2.02, 13.144], [2.456, 6.451, 12.225], [0.644, 3.569, 8.73], [4.739, 2.2, 7.575], [10.146, 8.079, 6.447], [4.772, 8.794, 6.836], [10.148, 6.014, 14.387], [6.522, 4.073, 7.91], [7.016, 1.912, 6.298], [3.622, 9.763, 9.015], [6.17, 6.789, 7.957], [6.771, 9.866, 10.677], [5.922, 2.996, 6.819], [5.887, 7.631, 6.584], [7.545, 0.737, 10.305], [8.675, 8.676, 6.931], [0.326, 10.357, 12.196], [8.685, 10.321, 6.98], [0.65, 2.042, 10.927], [0.257, 4.085, 6.122], [2.465, 3.141, 6.747], [1.087, 6.766, 14.39], [2.119, 8.528, 7.265], [7.323, 1.287, 8.746], [10.026, 3.853, 7.576], [3.101, 0.407, 6.679], [5.366, 3.873, 5.559], [5.799, 5.587, 11.53], [0.922, 7.451, 7.328], [8.833, 5.297, 11.555], [7.271, 4.89, 11.892], [9.201, 5.213, 7.976], [2.336, 7.367, 13.556], [5.42, 5.269, 9.992], [3.167, 1.871, 7.427], [7.318, 8.254, 6.093], [9.63, 2.382, 22.312], [8.276, 9.386, 23.773], [3.025, 5.882, 23.783], [8.275, 5.881, 23.774], [9.643, 5.88, 22.306], [6.974, 4.129, 23.412], [9.643, 9.383, 22.304], [9.92, 5.705, 20.174], [1.956, 2.406, 19.906], [4.792, 2.482, 16.482], [1.728, 7.631, 23.413], [6.98, 7.632, 23.404], [8.485, 2.504, 17.011], [8.217, 0.646, 21.822], [5.826, 2.384, 23.841], [0.751, 2.713, 13.971], [5.899, 7.646, 19.846], [2.967, 4.124, 21.832], [3.938, 6.081, 16.575], [1.721, 0.634, 23.42], [7.889, 0.255, 18.549], [4.767, 5.788, 20.265], [1.422, 8.852, 17.47], [9.324, 7.583, 18.301], [3.592, 9.547, 18.327], [0.573, 2.382, 23.842], [5.496, 4.129, 22.028], [3.836, 2.411, 18.243], [0.902, 4.211, 19.652], [4.391, 5.882, 22.31], [0.247, 4.129, 22.029], [5.835, 5.887, 23.832], [6.92, 8.233, 18.19], [10.394, 0.8, 18.149], [2.98, 7.634, 21.828], [5.495, 0.636, 22.028], [4.379, 2.383, 22.319], [5.119, 0.533, 18.252], [0.972, 0.758, 19.925], [7.251, 5.868, 19.671], [5.836, 9.38, 23.834], [7.096, 9.264, 20.397], [5.506, 7.633, 22.016], [4.684, 9.522, 20.181], [6.974, 0.635, 23.411], [4.808, 2.364, 20.164], [4.39, 9.384, 22.312], [0.871, 0.199, 16.518], [3.017, 2.385, 23.801], [0.753, 7.98, 19.176], [8.218, 4.123, 21.824], [6.272, 4.137, 20.015], [0.584, 5.885, 23.836], [2.002, 9.487, 19.791], [3.024, 9.385, 23.784], [2.502, 4.012, 18.197], [0.247, 0.636, 22.029], [2.966, 0.646, 21.833], [7.753, 7.448, 16.479], [4.223, 8.911, 16.426], [1.722, 4.129, 23.419], [8.267, 2.384, 23.792], [4.224, 7.628, 18.678], [0.258, 7.632, 22.019], [5.183, 4.24, 18.312], [8.23, 7.634, 21.819], [6.252, 0.586, 19.943], [3.627, 5.686, 18.504], [1.785, 6.197, 19.309], [0.583, 9.379, 23.835], [7.29, 2.476, 19.512], [9.897, 9.386, 20.084], [6.016, 7.006, 15.559], [9.903, 2.334, 20.109], [8.352, 9.086, 19.118], [2.132, 4.019, 13.368], [7.102, 8.497, 11.685], [10.225, 10.02, 15.134], [9.88, 3.514, 16.55], [0.575, 2.277, 15.94], [7.856, 0.577, 13.89], [6.711, 0.834, 16.182], [8.818, 1.815, 18.691], [8.839, 5.768, 18.714], [8.753, 9.571, 14.221], [10.232, 4.512, 15.095], [10.13, 4.386, 18.08], [7.863, 5.478, 17.165], [2.581, 0.808, 17.739], [3.731, 7.258, 14.35], [6.043, 4.423, 15.8], [8.301, 8.588, 12.869]]}, "structure_after_r2SCAN": {"cell_angstrom": [10.5, 10.5, 29.0], "elements": "O Si O O O O Si O O O Si O O O Si O O Si O Si O Si O O O Si O Si Si O Si Si O O O O Si O O O O O Si O O O O O Si Si Si Si O O O O O O O O Si O O Si Si Si O O Si O Si O Hf O O O Hf Hf Hf O O O Hf Hf O O O Hf Hf O O Hf O O O O Hf O O Hf Hf Hf O O O O O O Hf O Hf O O O O O Hf O Hf Hf O Hf O Hf O O O O O O Hf O Hf O O O O O Hf Hf O O O O O O Al O Al O Al O O Ac Al Al Al O O O O O Ac O", "tags": "10101111011001011011101010001011110111000010000100101010010000010110110022222221112212211212111112211222112221112121212121212121221122121211121111111111111111111111", "positions_angstrom": [[7.637, 9.084, 15.463], [9.276, 6.598, 8.875], [1.03, 10.165, 9.612], [2.996, 5.014, 5.158], [9.419, 2.428, 13.156], [9.234, 6.906, 15.095], [2.831, 4.75, 12.116], [9.069, 0.187, 10.15], [1.563, 6.036, 6.889], [8.677, 6.429, 10.374], [0.035, 0.409, 10.649], [9.256, 2.443, 7.443], [2.486, 1.594, 8.882], [6.865, 2.703, 14.027], [8.118, 1.306, 7.332], [7.416, 1.776, 11.455], [4.5, 4.788, 12.276], [5.619, 5.34, 8.429], [2.798, 0.281, 11.387], [2.556, 0.218, 9.765], [9.647, 5.726, 12.81], [3.418, 9.474, 7.412], [1.839, 0.908, 13.847], [8.483, 7.932, 8.357], [2.158, 8.827, 13.09], [4.455, 5.193, 5.861], [5.246, 6.572, 5.499], [1.819, 4.564, 6.226], [4.388, 7.286, 15.555], [4.248, 5.209, 7.519], [1.815, 10.318, 12.644], [0.68, 3.48, 10.321], [2.11, 4.091, 10.8], [9.799, 4.172, 10.839], [0.328, 7.123, 8.822], [5.908, 7.126, 11.678], [7.869, 1.889, 13.046], [2.399, 6.322, 12.058], [0.644, 3.569, 8.73], [4.739, 2.2, 7.575], [10.146, 8.079, 6.447], [4.772, 8.794, 6.836], [10.2, 5.932, 14.314], [6.522, 4.073, 7.91], [7.016, 1.912, 6.298], [3.622, 9.763, 9.015], [6.17, 6.789, 7.957], [6.686, 9.825, 10.61], [5.922, 2.996, 6.819], [5.887, 7.631, 6.584], [7.522, 0.66, 10.256], [8.675, 8.676, 6.931], [0.274, 10.268, 12.109], [8.685, 10.321, 6.98], [0.536, 1.958, 10.861], [0.257, 4.085, 6.122], [2.465, 3.141, 6.747], [1.163, 6.63, 14.303], [2.119, 8.528, 7.265], [7.323, 1.287, 8.746], [10.026, 3.853, 7.576], [3.101, 0.407, 6.679], [5.366, 3.873, 5.559], [5.774, 5.538, 11.507], [0.922, 7.451, 7.328], [8.821, 5.268, 11.524], [7.26, 4.879, 11.879], [9.201, 5.213, 7.976], [2.329, 7.26, 13.377], [5.397, 5.207, 9.978], [3.167, 1.871, 7.427], [7.318, 8.254, 6.093], [9.398, 2.177, 22.038], [8.043, 9.181, 23.498], [2.792, 5.676, 23.508], [8.042, 5.676, 23.5], [9.41, 5.676, 22.031], [6.741, 3.924, 23.137], [9.41, 9.178, 22.029], [9.743, 5.529, 19.933], [1.732, 2.213, 19.661], [4.538, 2.282, 16.198], [1.496, 7.426, 23.138], [6.748, 7.427, 23.129], [8.312, 2.326, 16.772], [7.984, 0.441, 21.548], [5.593, 2.179, 23.566], [0.723, 2.634, 13.906], [5.736, 7.436, 19.587], [2.734, 3.919, 21.557], [3.776, 5.946, 16.298], [1.488, 0.429, 23.145], [7.686, 0.054, 18.297], [4.566, 5.577, 19.993], [1.32, 8.653, 17.24], [9.166, 7.399, 18.068], [3.416, 9.345, 18.079], [0.34, 2.177, 23.567], [5.263, 3.924, 21.753], [3.657, 2.219, 17.963], [0.751, 4.035, 19.422], [4.158, 5.677, 22.035], [0.014, 3.924, 21.755], [5.602, 5.682, 23.558], [6.775, 8.017, 17.958], [10.194, 0.566, 17.903], [2.747, 7.429, 21.554], [5.262, 0.431, 21.753], [4.146, 2.178, 22.044], [4.927, 0.36, 18.0], [0.759, 0.559, 19.68], [7.072, 5.642, 19.39], [5.604, 9.175, 23.559], [6.892, 9.072, 20.149], [5.273, 7.428, 21.741], [4.483, 9.325, 19.917], [6.741, 0.43, 23.137], [4.608, 2.182, 19.91], [4.158, 9.178, 22.037], [0.742, 0.043, 16.296], [2.784, 2.18, 23.526], [0.582, 7.793, 18.929], [7.985, 3.918, 21.549], [6.066, 3.926, 19.749], [0.351, 5.68, 23.562], [1.804, 9.296, 19.562], [2.792, 9.18, 23.509], [2.323, 3.826, 17.964], [0.014, 0.431, 21.754], [2.733, 0.44, 21.559], [7.696, 7.273, 16.274], [4.167, 8.758, 16.192], [1.49, 3.924, 23.144], [8.035, 2.179, 23.517], [4.075, 7.434, 18.419], [0.025, 7.428, 21.745], [4.992, 4.049, 18.026], [7.998, 7.429, 21.544], [6.056, 0.393, 19.682], [3.445, 5.506, 18.217], [1.62, 6.018, 19.053], [0.35, 9.174, 23.561], [7.086, 2.278, 19.248], [9.694, 9.192, 19.84], [5.95, 6.816, 15.369], [9.671, 2.099, 19.857], [8.165, 8.902, 18.878], [2.164, 3.919, 13.342], [7.043, 8.421, 11.556], [10.166, 9.816, 14.906], [9.68, 3.374, 16.35], [0.422, 2.136, 15.814], [7.82, 0.411, 13.7], [6.457, 0.603, 15.893], [8.618, 1.606, 18.416], [8.682, 5.553, 18.469], [8.694, 9.398, 14.043], [10.246, 4.41, 14.977], [9.968, 4.195, 17.883], [7.79, 5.275, 16.878], [2.412, 0.616, 17.496], [3.771, 7.174, 14.074], [5.841, 4.242, 15.566], [8.293, 8.431, 12.675]]}, "run_times": ["melt and quench of 2 cells with the learned potential PET-MAD, 64 runs (164 atoms): 2,962 to 7,570 s each on 4 vCPUs (AMD EPYC).", "r²SCAN relaxation, 128 runs (164 atoms): 256 to 1,338 s each on 16 vCPUs (AMD EPYC, Intel Xeon).", "HSE06 single point, 4 runs (164 atoms): 573 to 1,251 s each on 16 vCPUs (AMD EPYC, Intel Xeon)."]}